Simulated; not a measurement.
{"formula": "NdTe3", "space_group": "Cmcm", "property": "orbital make-up of the electronic states", "method": {"name": "r²SCAN+rVV10, with Löwdin's projections of the states", "program": "our DFT code", "known_error": "In our tests on 61 crystals, our DFT code and VASP agreed within 0.05 eV on a centre and 1 point on a share nine times in ten, but another choice of orbitals often changes a share by 10 to 60% of itself, and typically moves a centre by 0.1 eV, or by 0.3 for an early metal's d and 0.7 for a metal's p."}, "notes": ["Our DFT code projects the states on free atoms' orbitals, made orthogonal by Löwdin's method, and our own script averages over energy, so counts and shares are approximate.", "A shell's centre is the mean energy of the middle 80% of its filled states, over all its element's atoms, and its marks are the means around their 10% and 90% points. Its count includes its share of the bonds, so a formally empty shell has one too.", "Energies are from the Fermi level, and states are counted down to −17 eV. A shell may have gaps between its marks, so its centre is a mean and needn't be a level. Weight in a distant band can pull a mark far out, and the centre too.", "Densities of states are of both spins, and are converged to about 5%, except beside narrow peaks and in dips. Those at the Fermi level are averaged over about 0.1 eV, so beside a steep edge they take in its tail.", "The rest of the states lies in shells that aren't named, such as most elements' outer s, or in no orbital, as between the atoms. Most metals' empty p shells aren't projected on, so their neighbours' counts and shares take in part of that weight.", "The d shell of Nd is wide enough to take in part of the neighbours' states, so its weight in the filled states and at the Fermi level can be too high.", "These states are calculated without spin–orbit coupling, which would split Te 5p.", "The remaining notes are on the crystal's structure and ground state.", "Nd is calculated as trivalent, with its 4f electrons held in the core, so their moment and levels are left out. Its PAW file is pslibrary's, regenerated with an added f projector that was set by agreement with VASP.", "The ground state's values with spin–orbit coupling are our DFT code's without it, plus the changes that VASP finds in r²SCAN, since our DFT code can't add it with our PAW files that hold 4f electrons in the core."], "values": {"filled_shells": {"Nd 5d": {"electrons_per_atom": 2.1, "centre_eV": null, "lower_mark_eV": null, "upper_mark_eV": -1.0}, "Te 5s": {"electrons_per_atom": 1.8, "centre_eV": -11.02, "lower_mark_eV": -12.8, "upper_mark_eV": -7.6}, "Te 5p": {"electrons_per_atom": 4.2, "centre_eV": -2.62, "lower_mark_eV": -5.2, "upper_mark_eV": -0.8}}, "states_at_the_fermi_level_per_eV_per_atom": 0.2, "mean_states_per_eV_per_atom_in_ranges_from_the_fermi_level": {"−1.5 to 0 eV": 0.66, "−0.3 to 0 eV": 0.27, "0 to 0.3 eV": 0.19, "0 to 1.5 eV": 0.19}, "shares_at_the_fermi_level_percent": {"Te 5p": 87, "Te 5s": 6, "Nd 5d": 4, "the rest": 3}, "states_at_the_fermi_level_per_eV_per_atom_of_its_element": {"Nd 5d": 0.033, "Te 5s": 0.016, "Te 5p": 0.23}}, "structure": {"cell": {"a": 4.336, "b": 26.269, "c": 4.4}, "sites": [["Nd", "4c", 0, 0.169, 0.25], ["Te", "4c", 0, 0.2946, 0.25], ["Te", "4c", 0, 0.5713, 0.25], ["Te", "4c", 0, 0.9285, 0.25]], "relaxed_in": "r²SCAN+rVV10", "starting_structure": "a measured one from the Crystallography Open Database"}, "ground_state": {"method": "r²SCAN+rVV10", "program": "our DFT code", "energy_above_hull_meV_per_atom": 0, "magnetic_order_without_4f_moments": "none"}, "notes_on_the_results": {"notes": ["Part of Nd 5d lies far down, among the s bands, which pull its lower mark down to −9.0 eV, and can pull its centre too, which comes out at −2.71 eV, so neither is given as a value.", "Within 1.5 eV of the Fermi level the density of states, per eV and atom and averaged over about 0.1 eV, is highest (1.32) at −1.45 eV. It stays above half of that from −2.98 to −0.93 eV, which reaches beyond those 1.5 eV. Within 1.5 eV of the Fermi level it is lowest (0.18) at +0.65 eV."]}, "run_times": {"this_property": ["Our DFT code, r²SCAN+rVV10 single point with density of states (8 atoms, 8×8×8 k-mesh, 15×15×15 k-mesh for the density of states): 45 s on 16 vCPUs (AMD EPYC)."]}}